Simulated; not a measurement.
{"formula": "GaAl4Sb5", "space_group": "Imm2", "property": "infrared spectrum", "method": {"name": "r²SCAN+rVV10, from the harmonic vibrations at Γ and the Born charges, with the response to a field in r²SCAN", "program": "dft", "known_error": "In our tests of r²SCAN on 200 measured infrared and Raman lines of 41 crystals, half of the frequencies were within 1.6% and nine in ten within 7%, soft ones worst, but no intensity was compared with a measurement."}, "notes": ["By symmetry, the optical modes are 4A2, seen in Raman spectra alone; and 9A1 + 5B1 + 9B2, seen in both Raman and infrared spectra.", "The lines are at their harmonic, transverse frequencies. Stability away from Γ wasn't calculated. Intensities are areas, averaged over directions and for a mole of the formula as it's written. A relative one has the largest as 100, and is null where symmetry forbids the line. Brackets give the direction of the field that is absorbed. Only the main shares of the kinetic energy are given. A line with no motion named may still stretch bonds.", "The values leave out spin–orbit coupling.", "The remaining notes are on the crystal's structure and ground state.", "The gap in r²SCAN+rVV10 is typically 20 to 30% too narrow, by our tests.", "With spin–orbit coupling a gap in r²SCAN+rVV10 is usually too narrow, so it needn't be nearer the real one than the gap without."], "structure": {"cell": {"a": 4.352, "b": 21.729, "c": 6.143}, "sites": [["Ga", "2a", 0, 0, 0], ["Al", "4d", 0, 0.1996, 0.0008], ["Al", "4d", 0, 0.4004, 0.0003], ["Sb", "2b", 0, 0.5, 0.7474], ["Sb", "4d", 0, 0.0994, 0.7504], ["Sb", "4d", 0, 0.3, 0.7509]], "relaxed_in": "r²SCAN+rVV10", "starting_structure": "a calculated one from the Materials Project"}, "values": {"infrared_active_lines": 23, "strongest_line_cm-1": 317, "its_intensity_km_per_mol": 588, "total_intensity_km_per_mol": 1963, "highest_polar_longitudinal_frequency_cm-1": 335, "lines": [{"frequency_cm-1": 53, "symmetry": "B1 (∥ a)", "relative_intensity": 0, "raman_active": true, "kinetic_energy": "Sb 71%, Ga 21%"}, {"frequency_cm-1": 57, "symmetry": "A2", "relative_intensity": null, "raman_active": true, "kinetic_energy": "Sb 83%, Al 17%"}, {"frequency_cm-1": 66, "symmetry": "B1 (∥ a)", "relative_intensity": 0, "raman_active": true, "kinetic_energy": "Sb 77%"}, {"frequency_cm-1": 69, "symmetry": "A2", "relative_intensity": null, "raman_active": true, "kinetic_energy": "Sb 83%, Al 17%"}, {"frequency_cm-1": 75, "symmetry": "A1 (∥ c)", "relative_intensity": 0, "raman_active": true, "kinetic_energy": "Sb 74%, Ga 16%"}, {"frequency_cm-1": 80, "symmetry": "B2 (∥ b)", "relative_intensity": 0, "raman_active": true, "kinetic_energy": "Sb 80%"}, {"frequency_cm-1": 87, "symmetry": "B2 (∥ b)", "relative_intensity": 0, "raman_active": true, "kinetic_energy": "Sb 73%, Ga 17%"}, {"frequency_cm-1": 93, "symmetry": "A1 (∥ c)", "relative_intensity": 0, "raman_active": true, "kinetic_energy": "Sb 83%, Al 16%"}, {"frequency_cm-1": 114, "symmetry": "B2 (∥ b)", "relative_intensity": 0, "raman_active": true, "kinetic_energy": "Sb 87%"}, {"frequency_cm-1": 115, "symmetry": "A1 (∥ c)", "relative_intensity": 0, "raman_active": true, "kinetic_energy": "Sb 90%"}, {"frequency_cm-1": 148, "symmetry": "B2 (∥ b)", "relative_intensity": 0, "raman_active": true, "kinetic_energy": "Sb 99%"}, {"frequency_cm-1": 149, "symmetry": "A1 (∥ c)", "relative_intensity": 0, "raman_active": true, "kinetic_energy": "Sb 99%"}, {"frequency_cm-1": 207, "symmetry": "B2 (∥ b)", "relative_intensity": 8, "raman_active": true, "kinetic_energy": "Ga 64%, Sb 35%", "motion": "stretches Ga–Sb"}, {"frequency_cm-1": 209, "symmetry": "B1 (∥ a)", "relative_intensity": 9, "raman_active": true, "kinetic_energy": "Ga 61%, Sb 39%", "motion": "stretches Ga–Sb"}, {"frequency_cm-1": 213, "symmetry": "A1 (∥ c)", "relative_intensity": 10, "raman_active": true, "kinetic_energy": "Ga 72%, Sb 27%", "motion": "stretches Ga–Sb"}, {"frequency_cm-1": 294, "symmetry": "A1 (∥ c)", "relative_intensity": 0, "raman_active": true, "kinetic_energy": "Al 84%, Sb 16%", "motion": "stretches Al–Sb"}, {"frequency_cm-1": 296, "symmetry": "A2", "relative_intensity": null, "raman_active": true, "kinetic_energy": "Al 83%, Sb 17%", "motion": "stretches Al–Sb"}, {"frequency_cm-1": 300, "symmetry": "B2 (∥ b)", "relative_intensity": 1, "raman_active": true, "kinetic_energy": "Al 86%", "motion": "stretches Al–Sb"}, {"frequency_cm-1": 302, "symmetry": "B1 (∥ a)", "relative_intensity": 0, "raman_active": true, "kinetic_energy": "Al 83%, Sb 17%", "motion": "stretches Al–Sb"}, {"frequency_cm-1": 306, "symmetry": "A1 (∥ c)", "relative_intensity": 7, "raman_active": true, "kinetic_energy": "Al 88%", "motion": "stretches Al–Sb"}, {"frequency_cm-1": 308, "symmetry": "A2", "relative_intensity": null, "raman_active": true, "kinetic_energy": "Al 83%, Sb 17%", "motion": "stretches Al–Sb"}, {"frequency_cm-1": 316, "symmetry": "B2 (∥ b)", "relative_intensity": 67, "raman_active": true, "kinetic_energy": "Al 82%, Sb 18%", "motion": "stretches Al–Sb"}, {"frequency_cm-1": 317, "symmetry": "B1 (∥ a)", "relative_intensity": 100, "raman_active": true, "kinetic_energy": "Al 82%, Sb 18%", "motion": "stretches Al–Sb"}, {"frequency_cm-1": 318, "symmetry": "B2 (∥ b)", "relative_intensity": 36, "raman_active": true, "kinetic_energy": "Al 86%", "motion": "stretches Al–Sb"}, {"frequency_cm-1": 320, "symmetry": "A1 (∥ c)", "relative_intensity": 77, "raman_active": true, "kinetic_energy": "Al 85%, Sb 15%", "motion": "stretches Al–Sb"}, {"frequency_cm-1": 323, "symmetry": "A1 (∥ c)", "relative_intensity": 17, "raman_active": true, "kinetic_energy": "Al 92%", "motion": "stretches Al–Sb"}, {"frequency_cm-1": 327, "symmetry": "B2 (∥ b)", "relative_intensity": 0, "raman_active": true, "kinetic_energy": "Al 98%", "motion": "stretches Al–Sb"}]}, "ground_state": {"method": "r²SCAN+rVV10", "program": "dft", "energy_above_hull_meV_per_atom": 2, "magnetic_order": "none"}, "notes_on_the_results": {"notes": ["The Born charges, as means over directions and each element's atoms, are 1.90 for Ga, 1.80 for Al and −1.82 for Sb."]}, "run_times": {"this_property": ["r²SCAN+rVV10 finite-difference Γ-point phonons with their ground state (10 atoms, 64 k-points): 8.6 min on 16 vCPUs (Intel Xeon).", "r²SCAN DFPT permittivity and Born charges with their ground state (10 atoms, 64 k-points, 1,568-point k-mesh for the field's response in a reduced basis): 4.2 min on one H100 GPU.", "Together these used 2.3 vCPU-hours and 4.2 min of an H100."]}}